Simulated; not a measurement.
{"formula": "Nb4CoP", "space_group": "P4/mcc", "property": "orbital make-up of the electronic states", "method": {"name": "r²SCAN, with Löwdin's projections of the states", "program": "our DFT code", "known_error": "In our tests on 61 crystals, our DFT code and VASP agreed within 0.05 eV on a centre and 1 point on a share nine times in ten, but another choice of orbitals often changes a share by 10 to 60% of itself, and typically moves a centre by 0.1 eV, or by 0.3 for an early metal's d and 0.7 for a metal's p."}, "notes": ["Our DFT code projects the states on free atoms' orbitals, made orthogonal by Löwdin's method, and our own script averages over energy, so counts and shares are approximate.", "A shell's centre is the mean energy of the middle 80% of its filled states, over all its element's atoms, and its marks are the means around their 10% and 90% points. Its count includes its share of the bonds, so a formally empty shell has one too.", "Energies are from the Fermi level, and states are counted down to −12 eV, or −17 for Nb 4d and P 3p. A shell may have gaps between its marks, so its centre is a mean and needn't be a level. Weight in a distant band can pull a mark far out, and the centre too.", "Densities of states are of both spins, and are converged to about 5%, except beside narrow peaks and in dips. Those at the Fermi level are averaged over about 0.1 eV, so beside a steep edge they take in its tail.", "The rest of the states lies in shells that aren't named, such as most elements' outer s, or in no orbital, as between the atoms. Most metals' empty p shells aren't projected on, so their neighbours' counts and shares take in part of that weight.", "The remaining notes are on the crystal's structure and ground state.", "r²SCAN puts the magnetic metals Cr, Fe and Co too low in energy beside many of their compounds, so one that has been made can seem unstable, most of all where that element is among its competing phases."], "values": {"filled_shells": {"Nb 4d": {"electrons_per_atom": 4.3, "centre_eV": -2.23, "lower_mark_eV": -4.8, "upper_mark_eV": -0.5}, "Co 3d": {"electrons_per_atom": 7.8, "centre_eV": -2.21, "lower_mark_eV": -3.4, "upper_mark_eV": -0.8}, "P 3p": {"electrons_per_atom": 3.5, "centre_eV": -5.12, "lower_mark_eV": -8.1, "upper_mark_eV": -2.2}}, "states_at_the_fermi_level_per_eV_per_atom": 0.76, "mean_states_per_eV_per_atom_in_ranges_from_the_fermi_level": {"−1.5 to 0 eV": 1.03, "−0.3 to 0 eV": 0.9, "0 to 0.3 eV": 0.69, "0 to 1.5 eV": 0.7}, "shares_at_the_fermi_level_percent": {"Nb 4d": 71, "Co 3d": 16, "P 3p": 1, "the rest": 12}, "states_at_the_fermi_level_per_eV_per_atom_of_its_element": {"Nb 4d": 0.81, "Co 3d": 0.74, "P 3p": 0.056}}, "structure": {"cell": {"a": 6.122, "c": 4.998}, "sites": [["Nb", "8m", 0.1576, 0.3339, 0], ["Co", "2a", 0, 0, 0.25], ["P", "2c", 0.5, 0.5, 0.25]], "relaxed_in": "r²SCAN", "starting_structure": "a measured one from the Crystallography Open Database"}, "ground_state": {"method": "r²SCAN", "program": "our DFT code", "energy_above_hull_meV_per_atom": 74, "magnetic_order": "none"}, "notes_on_the_results": {"notes": ["Within 1.5 eV of the Fermi level the density of states, per eV and atom and averaged over about 0.1 eV, is highest (1.44) at −1.05 eV. Within 1.5 eV of the Fermi level it is lowest (0.37) at +0.85 eV."]}, "run_times": {"this_property": ["Our DFT code, r²SCAN single point with density of states (12 atoms, 252 k-points, 1,573-point k-mesh for the density of states): 17 s on 16 vCPUs (AMD EPYC)."]}}